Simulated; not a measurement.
{"formula": "Tl2Ag2USe4", "space_group": "C2/m", "property": "magnetic ground state among collinear orders", "method": {"name": "r²SCAN+rVV10", "program": "dft", "known_error": "On compounds of Ce, Yb and the actinides in our tests, it told rightly whether a magnet has a net moment or is an antiferromagnet in 29 of 41, and gave moments to 30 of 43 that have no magnetic order."}, "notes": ["The moments are spins alone, and a site's is that within a sphere whose radius is about 0.4 of its atom's shortest bond.", "A label such as Se1 counts that element's sites, in the structure's order.", "The values with spin–orbit coupling rest on a further run, with no atom moved and the spins started along c. All the others leave it out.", "A partly filled 5f shell has several states in r²SCAN, and a calculation can end in one that is up to 0.1 eV per atom above the lowest, with another gap and another ranking of the magnetic orders.", "The moments on uranium are the spins alone, without the orbital moment, which opposes the spin and is usually as large or larger. The real moments on uranium, and their order, may be quite different, or they may vanish.", "The fillings of the 5f orbitals in these states weren't compared, so some of the difference between them may not be a coupling of the spins.", "r²SCAN puts the filled 5f levels of uranium too high and the empty ones too low, so the real gap may be much wider than r²SCAN's.", "With spin–orbit coupling a gap in r²SCAN+rVV10 is usually too narrow, so it needn't be nearer the real one than the gap without."], "caution": "Some of these results are doubtful; see the notes after them.", "values": {"magnetic_order": "ferromagnetic", "kind_of_order_is_decided_in_this_method": true, "net_moment_μB_per_formula_unit": 2.0, "magnetisation_T": 0.1, "site_moments_μB": {"U": 2.04, "Se1": -0.05, "Se2": -0.04}, "with_spin_orbit": {"sizes_of_spin_moments_μB": {"U": 1.92}, "net_spin_moment_μB_per_formula_unit": 1.92}, "without_it_on_the_same_k_points": {"sizes_of_spin_moments_μB": {"U": 2.04}, "net_spin_moment_μB_per_formula_unit": 2.0}, "list_of_orders": [{"order": "spins opposed in none of the U–U pairs at 4.27 Å, all at 7.54 Å and all at 7.98 Å", "energy_meV_per_magnetic_atom": -23}, {"order": "parallel spins", "energy_meV_per_magnetic_atom": 0}, {"order": "spins opposed in none of the U–U pairs at 4.27 Å, all at 7.54 Å and none at 7.98 Å", "energy_meV_per_magnetic_atom": 0.6}, {"order": "spins opposed in none of the U–U pairs at 4.27 Å, none at 7.54 Å and all at 7.98 Å", "energy_meV_per_magnetic_atom": 1.7}, {"order": "spins opposed in all of the U–U pairs at 4.27 Å, half at 7.54 Å and half at 7.98 Å", "energy_meV_per_magnetic_atom": 8.6}]}, "structure": {"cell": {"a": 14.464, "b": 4.274, "c": 9.459, "beta": 127.14}, "sites": [["Tl", "4i", 0.3702, 0, 0.2917], ["Ag", "4i", 0.3076, 0, 0.6277], ["U", "2a", 0, 0, 0], ["Se", "4i", 0.0719, 0, 0.3539], ["Se", "4i", 0.3453, 0, 0.9383]], "relaxed_in": "r²SCAN+rVV10", "starting_structure": "a measured one from the Crystallography Open Database"}, "ground_state": {"method": "r²SCAN+rVV10", "program": "dft", "energy_above_hull_meV_per_atom": 0}, "notes_on_the_results": {"notes": ["By their coarse meshes of k-points, the list's energies can be several meV off.", "This is the lowest state found from six collinear starts. The list's distances and energies, per U, are from rougher runs with fewer k-points, on the structure relaxed from parallel spins. With the two compared states relaxed and with the full k-points, the best other state lies 42 meV per U higher. The list leaves out the state without moments, which lies at +1192. In the list, the states at 0, +0.6 and +1.7 are metals.", "The list's differences are far larger than the final runs', so its states probably have other fillings of the orbitals, and those differences aren't couplings of the spins."]}}